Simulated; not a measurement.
{"formula": "La2CuAg3Sn4", "space_group": "P-4m2", "property": "optical response and colour of a metal", "method": {"name": "r²SCAN", "program": "dft", "known_error": "In our tests on 21 metals, its reflectance near 633 nm missed the measured one by 4 percentage points in the median, but by 19 to 28 in copper, TiN and AuAl₂, and in an earlier test by 38 in VN."}, "notes": ["The spectrum is that of independent particles, without local fields or spin–orbit coupling. The free electrons' damping isn't calculated, but taken as 0.1 eV. The transitions between bands are smeared by 0.1 eV, and their lifetimes, which would smooth peaks and dips, are left out.", "A reflectance is a flat surface's at normal incidence, and the colour is that of its mirror reflection in daylight. They and ε are means over polarisations. The film is free-standing and has that mean ε, and the sunlight is AM1.5G. The sphere is far smaller than the wavelength, and a value for a range is a mean over photon energy.", "r²SCAN puts the filled d bands of Ag too high, so any transitions from them begin too low, in a true metal by some tenths of an eV. r²SCAN misplaces the f levels of La, so the transitions from or to them are unreliable.", "The lowest plasmon is taken as the first energy at which ε₁ rises through zero with an ε₂ under 2, or under 5 if that zero is sharp. The strongest peak of energy loss can lie far higher. Over 8 eV ε₁ often grazes zero, so the plasmon can be many eV wide, and another zero could have counted. Its energy hasn't been tested against measurement."], "values": {"unscreened_plasma_energy_of_free_electrons_eV": 4.34, "least_unscreened_plasma_energy_over_polarisations_eV": 3.19, "polarisation_of_plasmon_and_onset": "across c", "lowest_plasmon_eV": 12.31, "interband_onset_eV": null, "reflectance_percent": {"450 nm": 53, "550 nm": 52, "633 nm": 54, "650 nm": 54}, "permittivity_at_633_nm": {"ε1": -0.47, "ε2": 19}, "interband_ε2": {"0.5 eV": 48, "0.75 eV": 27, "1 eV": 20, "1.25 eV": 19, "1.5 eV": 21, "2 eV": 19, "3 eV": 13, "5 eV": 6.4}, "plasmonic_quality_−ε1/ε2_at_633_nm": 0.02, "colour_CIELAB": {"L*": 78, "a*": 1, "b*": -1, "C*": 1}, "sunlight_absorbed_by_an_opaque_piece_percent": 42, "daylight_through_a_10_nm_film_percent": 25, "width_of_hyperbolic_range_eV": 0.0, "absorption_of_a_small_sphere_in_water_um2_per_um3": {"400 to 700 nm": 16, "700 to 1350 nm": 6.3}, "mean_interband_ε2_from_800_to_2500_nm": 25}, "structure": {"cell": {"a": 4.583, "c": 11.426}, "sites": [["La", "2g", 0, 0.5, 0.2317], ["Cu", "1a", 0, 0, 0], ["Ag", "1b", 0.5, 0.5, 0], ["Ag", "2g", 0, 0.5, 0.643], ["Sn", "1c", 0.5, 0.5, 0.5], ["Sn", "1d", 0, 0, 0.5], ["Sn", "2g", 0, 0.5, 0.8758]], "relaxed_in": "r²SCAN", "starting_structure": "a calculated one from the Alexandria database"}, "ground_state": {"method": "r²SCAN", "program": "dft", "energy_above_hull_meV_per_atom": 44, "magnetic_order": "none"}, "notes_on_the_results": {"notes": ["The free electrons' plasma energy is 4.34 eV (4.8 across c and 3.2 along c). The plasmon is given for light polarised across c, where the crystal conducts best. With the transitions between bands, the lowest plasmon lies at 12.31 eV, where that polarisation's ε₁ rises through zero and ε₂, with the free electrons' part, is 0.66.", "For light polarised across c, the ε₂ of the transitions between bands is already over 1 at 0.3 eV, the lowest energy that is looked at, so no onset is given. A clear window, in which it stays under 1 just above the plasmon, is looked for only where the plasmon lies under 5 eV.", "At 633 nm, by axis, ε is −1.7 + 19i across c and 2.0 + 19i along c. Depending on the polarisation, it reflects 55% across c and 51% along c, a contrast of 3 points by the unrounded values.", "The absorption of a small sphere of it in water has no strong, clear peak between 0.5 and 5 eV, but rises to 81 μm² per μm³ by 5 eV. The sphere's plasmon needs ε₁ near −3.5 and a small ε₂.", "From 1.01 eV to 2.66 eV, ε₁ is negative for one polarisation and positive for another. But to count as hyperbolic it has to be larger in size than ε₂ in both, and no such range is 0.05 eV wide. Within that stretch it comes nearest at 1.21 eV, where ε is −7.6 + 22i across c and 6.5 + 18i along c."]}, "run_times": {"this_property": ["r²SCAN single point with independent-particle optics (10 atoms, 256 k-points, 128-point k-mesh for the optics, 169 bands, k·p interpolation between the k-points): 2.9 min on 4 vCPUs (AMD EPYC)."]}}